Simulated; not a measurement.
{"guest": "As", "face": "RuAl(110)", "about": "As in place of Al, from the face inwards. That bears on whether it gathers at the face of a growing film of RuAl, or is buried in it. The face was cut from the crystal with a = 2.99 Å, with Al and Ru outermost. In r²SCAN+rVV10 a thinner clean slab has a lower magnetic state, which isn't used.", "method": "Plane-wave PAW DFT in VASP 6.6.1, with its usual datasets at 450 eV. rev-vdW-DF2 made the structures, from the proposals of the learned potential PET-MAD. RPBE, BEEF-vdW and r²SCAN+rVV10 are single points on those, with all lengths scaled to each one's own lattice. The face is an ideal one, in a small cell with no other defect, and energies are electronic unless they say otherwise. The slab is Al36Ru36, 10.6 Å thick with its lowest 24 atoms held, in a cell of 0.76 nm² by 24.1 Å. Its k-mesh is 3×3 for structures and 4×4 shifted for energies, which are extrapolated from a Gaussian smearing of 0.2 eV, and have a dipole correction. The slab's runs have no spin, and each state was tested for a magnet from one start in rev-vdW-DF2. Against rev-vdW-DF2's, lengths are +1.0% in RPBE, +0.6% in BEEF-vdW, -0.4% in r²SCAN+rVV10. The guest is counted from AsH3 less 3/2 H2, in the gas, and the atom that it replaces from solid Al, which needn't be in equilibrium with this compound.", "search": "One Al atom was replaced in each of 3 of its planes. At each site, PET-MAD relaxed 32 starts up to 1.5 Å off the site, and DFT the lowest one or two that stayed within 2.4 Å of it and left the other atoms on theirs. Any structure in which whole planes of the film had slid was set aside, even if lower, since these values are for the unfaulted film. The guest may be lower between the atoms, on top of the face, or where a neighbour has filled the site, none of which is sought here, and nor is any barrier.", "known_errors": ["Our check against measurements, mostly quoted ones, had only lone atoms in pure metals, with no halogen and only two on a lattice site. It added the interstitials' zero-point energies. For the deepest H's energy against the enthalpy of solution in the bulk, in 14 cases (H), rev-vdW-DF2 was off by a mean 0.11 eV (24% of their mean size), and by 21% in the changes between them, which met our mark. The first figure is 42% in RPBE, 52% in BEEF-vdW and 23% in r²SCAN+rVV10. For the face's state against the deepest, beside the enthalpy of segregation, in 15 cases (C, S, Si and H), rev-vdW-DF2 was off by a mean 0.29 eV (23% of their mean size), and by 56% in the changes between them, which missed our mark. The first figure is 25% in RPBE, 25% in BEEF-vdW and 30% in r²SCAN+rVV10. Those on a lattice site were off by 0.70 eV (50%) and 0.75 eV (79%), against measurements that we had marked beforehand as weak.", "In random samples, the differences between a case's states and tops moved by a mean 0.01 eV (1% of their mean size) and at most 0.10 eV, in 174 cases, with two more k-points each way in rev-vdW-DF2. Lone atoms' formation energies then moved by a mean 0.01 eV (1% of their mean size) and at most 0.14 eV, in 171 cases. The Bader charges' grid wasn't tested.", "Our DFT code, a second code with its own datasets, differed on the energies between states and tops by a mean 0.02 eV (1% of their mean size) and at most 0.14 eV, in 122 cases, and in r²SCAN+rVV10 by a mean 0.02 eV (1% of their mean size) and at most 0.15 eV, in 122 cases. It didn't repeat the formation energies.", "On lattice sites, a larger slab moved those differences in rev-vdW-DF2 by a mean 0.11 eV (13% of their mean size) and at most 0.53 eV, in 18 cases, and the formation energies by a mean 0.09 eV (5% of their mean size) and at most 0.59 eV, in 20 cases.", "Between the atoms, a larger slab moved those differences in rev-vdW-DF2 by a mean 0.08 eV (4% of their mean size) and at most 0.37 eV, in 9 cases, and the formation energies by a mean 0.05 eV (4% of their mean size) and at most 0.20 eV, in 9 cases.", "With three times the starts, on the same potential, 1 of 119 states and 1 of 15 tops were new or over 0.05 eV lower."], "sites": [{"site_under_the_outermost_atoms_Å": 0.0, "the_guest_lies": "in the site", "formation_energy_eV": {"rev-vdW-DF2": -1.09, "RPBE": -0.65, "BEEF-vdW": -0.96, "r²SCAN+rVV10": -1.01, "range": "0.44 eV, 47% of their mean size", "signs": "agree"}, "energy_over_that_at_4.2_Å_eV": {"rev-vdW-DF2": -0.88, "RPBE": -0.95, "BEEF-vdW": -0.94, "r²SCAN+rVV10": -0.95, "range": "0.07 eV, 8% of their mean size", "signs": "agree"}, "in_rev-vdW-DF2": {"move_off_the_site_Å": 0.05, "height_over_the_clean_face's_outermost_atoms_Å": 0.05, "nearest_neighbours_Å": {"Ru": [2.55, 2.55, 2.55, 2.55, 2.59, 2.59], "Al": [3.07, 3.07, 3.08, 3.08]}, "bader_charge_e": -0.12, "largest_move_of_a_film_atom_Å": 0.08, "it_and_its_neighbours_Å": "As 0.00 0.00 0.05; Ru -2.44 0.72 -0.02; Ru 2.44 -0.72 -0.02; Ru 1.47 2.09 -0.02; Ru -1.47 -2.09 -0.02; Ru -0.49 1.38 -2.08; Ru 0.49 -1.38 -2.08; Al -1.01 2.90 -0.01; Al 1.01 -2.90 -0.01; Al 2.03 0.72 -2.15; Al -2.03 -0.72 -2.15"}}, {"site_under_the_outermost_atoms_Å": 2.1, "the_guest_lies": "in the site", "formation_energy_eV": {"rev-vdW-DF2": -0.18, "RPBE": 0.35, "BEEF-vdW": 0.04, "r²SCAN+rVV10": 0.01, "range": "0.53 eV, 366% of their mean size", "signs": "differ"}, "energy_over_that_at_4.2_Å_eV": {"rev-vdW-DF2": 0.03, "RPBE": 0.05, "BEEF-vdW": 0.06, "r²SCAN+rVV10": 0.07, "range": "0.04 eV, of values near zero", "signs": "too near zero to tell"}, "in_rev-vdW-DF2": {"move_off_the_site_Å": 0.01, "height_over_the_clean_face's_outermost_atoms_Å": -2.13, "nearest_neighbours_Å": {"Ru": [2.51, 2.51, 2.52, 2.52, 2.55, 2.55, 2.55, 2.55], "Al": [3.04, 3.04]}, "bader_charge_e": 0.05, "largest_move_of_a_film_atom_Å": 0.1, "it_and_its_neighbours_Å": "As 0.00 0.00 -2.13; Ru 0.49 -1.37 -0.09; Ru -0.49 1.37 -0.09; Ru -0.49 1.38 -4.18; Ru 0.49 -1.38 -4.18; Ru -2.46 0.69 -2.12; Ru -1.48 -2.08 -2.12; Ru 1.48 2.08 -2.12; Ru 2.46 -0.69 -2.12; Al -2.04 -0.72 -4.27; Al 2.04 0.72 -4.27"}}, {"site_under_the_outermost_atoms_Å": 4.2, "the_guest_lies": "in the site", "formation_energy_eV": {"rev-vdW-DF2": -0.21, "RPBE": 0.3, "BEEF-vdW": -0.02, "r²SCAN+rVV10": -0.06, "range": "0.51 eV, 346% of their mean size", "signs": "differ"}, "in_rev-vdW-DF2": {"move_off_the_site_Å": 0.01, "height_over_the_clean_face's_outermost_atoms_Å": -4.22, "nearest_neighbours_Å": {"Ru": [2.53, 2.53, 2.54, 2.54, 2.55, 2.55, 2.55, 2.55], "Al": [3.05, 3.06, 3.06, 3.06, 3.06, 3.06]}, "bader_charge_e": 0.01, "largest_move_of_a_film_atom_Å": 0.08, "it_and_its_neighbours_Å": "As 0.00 0.00 -4.22; Ru 0.49 -1.38 -2.16; Ru -0.49 1.38 -2.16; Ru -2.45 0.69 -4.22; Ru 2.45 -0.69 -4.22; Ru 1.47 2.08 -4.22; Ru -1.47 -2.08 -4.22; Ru -0.49 1.39 -6.30; Ru 0.49 -1.39 -6.30; Al 2.04 0.72 -2.06; Al -2.04 -0.72 -2.06; Al -1.02 2.88 -4.22; Al 1.02 -2.88 -4.22; Al -2.04 -0.72 -6.39; Al 2.04 0.72 -6.39"}}], "run_times": ["rev-vdW-DF2 single points on a crystal at several volumes in VASP, 2 runs (1 to 2 atoms): 364 to 379 s each on 16 vCPUs (AMD EPYC).", "RPBE single points on a crystal at several volumes in VASP, 2 runs (1 to 2 atoms): 19 to 29 s each on 16 vCPUs (AMD EPYC).", "BEEF-vdW single points on a crystal at several volumes in VASP, 2 runs (1 to 2 atoms): 347 to 378 s each on 16 vCPUs (AMD EPYC).", "r²SCAN+rVV10 single points on a crystal at several volumes in VASP, 2 runs (1 to 2 atoms): 96 to 100 s each on 16 vCPUs (AMD EPYC).", "a search with the learned potential PET-MAD, 4 runs (72 atoms): 50 to 59 s each on 16 vCPUs (AMD EPYC).", "rev-vdW-DF2 relaxation of a slab in VASP, with the learned potential PET-MAD choosing the steps, 5 runs (72 atoms): 628 to 1,327 s each on 16 vCPUs (AMD EPYC, Intel Xeon).", "rev-vdW-DF2 single point on a slab in VASP, with Bader's charges by critic2, 4 runs (72 atoms): 670 to 973 s each on 16 vCPUs (AMD EPYC, Intel Xeon).", "RPBE, BEEF-vdW and r²SCAN+rVV10 single points on a slab in VASP, 4 runs (72 atoms): 2,503 to 5,874 s each on 16 vCPUs (AMD EPYC, Intel Xeon).", "rev-vdW-DF2 test for spin in VASP, 4 runs (72 atoms): 1,351 to 2,730 s each on 16 vCPUs (AMD EPYC, Intel Xeon).", "rev-vdW-DF2 relaxation of a molecule, and its single points in four functionals, in VASP, 2 runs (2 to 4 atoms): 132 to 254 s each on 16 vCPUs (AMD EPYC)."]}